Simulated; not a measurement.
{"formula": "TiTaPdAu", "space_group": "P4mm", "property": "Mössbauer parameters", "of": {"nucleus": "197Au"}, "method": {"name": "r²SCAN", "program": "dft", "known_error": "Those of linear gold(I) were 11 to 38% too small, and those of square-planar gold(III) up to 1.9 mm/s off, most of all where the measured one is near zero."}, "notes": ["Spin–orbit coupling is left out, which can move the gradients at and beside Ta and Au. In our tests it moved some heavy elements' by next to nothing, and Bi's in Bi₂Se₃ by over half.", "The line was fitted to shifts from −1.47 to +2.45 mm/s, so one outside that range may be further off."], "structure": {"cell": {"a": 3.285, "c": 6.121}, "sites": [["Ti", "1a", 0, 0, 0], ["Ta", "1b", 0.5, 0.5, 0.2779], ["Pd", "1a", 0, 0, 0.5035], ["Au", "1b", 0.5, 0.5, 0.7718]], "relaxed_in": "r²SCAN", "starting_structure": "a calculated one from the Alexandria database"}, "values": {"sites": {"Au": {"isomer_shift_mm_per_s": null, "quadrupole_splitting_mm_per_s": -2.16, "Vzz_1e21_V_per_m2": -20.3, "asymmetry": 0, "Vzz_axis": "along c (towards a neighbouring Ta)"}}}, "ground_state": {"method": "r²SCAN", "program": "dft", "energy_above_hull_meV_per_atom": 45, "magnetic_order": "none"}, "notes_on_the_results": {"notes": ["The parameters are for atoms at rest. Velocities are for the γ ray of 77.3 keV. The splitting has the sign of eQVzz, for the ground level's tabulated quadrupole moment Q of +547 mb (Stone, IAEA, INDC(NDS)-0833, 2021).", "At Au the isomer shift comes out as +4.62 mm/s.", "By Löwdin's projections in the DFT code, Au's d orbitals hold 9.57 electrons, and dxy + dx²−y² − (dxz + dyz)/2 − dz² is +0.04, with z along the axis of Vzz. These counts move charge from anions to cations, so they compare only between sites with like neighbours, and to about 0.03 electron. A positive imbalance makes Vzz more positive, but uneven p orbitals, which aren't counted, often outweigh it.", "The isomer shift is against a source in Pt, from the density at the nucleus by a straight line that is fitted to the measured shifts of 12 sites. It misses those by nearly a fifth of their range, so the shift isn't given as a value."]}, "run_times": {"this_property": ["r²SCAN single point with electric field gradients (4 atoms, 14,976 k-points): 2.0 min on 4 vCPUs (Intel Xeon).", "r²SCAN single point with electric field gradients on a coarser k-mesh as a check (4 atoms, 5,832 k-points): 62 s on 4 vCPUs (Intel Xeon).", "r²SCAN single point (4 atoms, 3,150 k-points): 33 s on 4 vCPUs (AMD EPYC).", "Together these used 14 vCPU-minutes."]}}